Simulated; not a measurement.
{"formula": "Mo2NiPd8", "space_group": "C2/m", "property": "relaxed structure and formation energy", "method": {"name": "r²SCAN", "program": "dft", "known_error": "On magnetic metals in our tests, it missed measured formation enthalpies by 0.08 eV per atom and volumes by 2% on average. Its competing phases and elements may have used any of our builds. Put on one zero, their energies agreed within 0.13 meV per atom in nine of ten, but about one magnetic run in fifty ended in another state."}, "notes": ["A learned potential took the relaxation's first steps, and DFT finished it. No distortion of lower symmetry was looked for, except any that an order of spins or orbitals brings, so the crystal may be unstable against one.", "The hull is built from a list of measured and predicted phases of these elements, in the same method. Most of those were relaxed by a learned potential and then loosely by DFT, which in a few left the potential's cell as it was.", "In our tests the cohesive energies of 22 transition metals missed by 0.4 eV per atom on average, and a compound carries its elements' errors in proportion.", "The states at the Fermi level are averaged over about 0.1 eV.", "A label such as Pd1 counts that element's sites, in the structure's order.", "The formation energy is relative to bcc Mo, ferromagnetic fcc Ni and fcc Pd (ferromagnetic in r²SCAN, unlike the real metal; the moments lower that metal by about 10 meV per Pd atom).", "Our list of phases has no other structure of this formula, so none was compared.", "r²SCAN can give a metal moments that are too large, or that the real one lacks, and can choose the wrong order."], "caution": "Some of these results are doubtful; see the notes after them.", "structure": {"cell": {"a": 14.104, "b": 3.863, "c": 6.111, "beta": 104.62}, "sites": [["Mo", "4i", 0.2714, 0, 0.373], ["Ni", "2a", 0, 0, 0], ["Pd", "4i", 0.0916, 0, 0.4497], ["Pd", "4i", 0.1813, 0, 0.9123], ["Pd", "4i", 0.3622, 0, 0.8156], ["Pd", "4i", 0.4538, 0, 0.2664]], "relaxed_in": "r²SCAN", "before_relaxation": {"source": "a calculated one from the Alexandria database", "space_group": "C2/m", "cell": {"a": 14.187, "b": 3.906, "c": 6.178, "beta": 104.75}, "sites": [["Mo", "4i", 0.2724, 0, 0.3715], ["Ni", "2a", 0, 0, 0], ["Pd", "4i", 0.0926, 0, 0.4512], ["Pd", "4i", 0.1811, 0, 0.9128], ["Pd", "4i", 0.3623, 0, 0.8146], ["Pd", "4i", 0.4536, 0, 0.2664]]}}, "values": {"formation_energy_eV_per_atom": -0.03, "energy_above_hull_meV_per_atom": 54, "cohesive_energy_eV_per_atom": 4.46, "band_gap_eV": 0.0, "states_at_fermi_level_per_eV_per_atom": 0.81, "unenhanced_sommerfeld_coefficient_mJ_per_K2_per_mol_of_atoms": 1.91, "density_g_per_cm3": 11.36, "volume_Å3_per_atom": 14.64, "magnetic_order": "antiferromagnetic", "kind_of_order_is_decided_in_this_method": false, "net_moment_μB_per_formula_unit": 0.0, "dimensions_of_bonding": 3, "is_polar": false, "nearest_neighbours_Å": {"Mo–Mo": 2.64, "Mo–Pd": 2.68, "Pd–Pd": 2.7, "Ni–Pd": 2.71}, "neighbours": {"Mo": "2 Mo at 2.64 Å and 10 Pd at 2.68 to 2.81 Å [cuboctahedron]", "Ni": "12 Pd at 2.71 to 2.77 Å [cuboctahedron]", "Pd1": "3 Mo (1 at 2.69 and 2 at 2.75 Å), 8 Pd at 2.70 to 2.80 Å and 1 Ni at 2.73 Å [cuboctahedron]", "Pd2": "8 Pd at 2.72 to 2.79 Å, 1 Ni at 2.74 Å and 3 Mo (1 at 2.78 and 2 at 2.79 Å) [cuboctahedron]", "Pd3": "3 Mo (1 at 2.68 and 2 at 2.74 Å), 7 Pd at 2.70 to 2.76 Å and 2 Ni at 2.77 Å [cuboctahedron]", "Pd4": "2 Ni at 2.71 Å, 9 Pd at 2.73 to 2.82 Å and 1 Mo at 2.81 Å [cuboctahedron]"}, "shortest_distances_of_other_pairs_Å": {"Ni–Ni": 3.86, "Mo–Ni": 3.93}, "lowest_mixture_of_other_formulas": [{"formula": "MoPd8", "space_group": "I4/mmm", "share_of_atoms": 0.636, "formation_energy_eV_per_atom": -0.092, "structure_is_from": "Alexandria"}, {"formula": "MoPd2", "space_group": "Immm", "share_of_atoms": 0.242, "formation_energy_eV_per_atom": -0.079, "structure_is_from": "the Materials Project"}, {"formula": "MoNi3", "space_group": "Pmmn", "share_of_atoms": 0.121, "formation_energy_eV_per_atom": -0.054, "structure_is_from": "the Materials Project"}], "energy_above_that_mixture_meV_per_atom": 54}, "notes_on_the_results": {"notes": ["The magnetic order is undecided, since the lowest states are too close to rank with confidence."]}, "run_times": {"relaxation_and_ground_state": ["The learned potential PET-OMat, first guess at the structure, which DFT may not use (11 atoms): 9 s on 4 vCPUs (AMD EPYC).", "r²SCAN single point, 2 runs (11 atoms): 27 s (336 k-points, light settings) and 35 s (72 k-points, spin-polarised) on 4 vCPUs (Intel Xeon).", "r²SCAN single point, 14 runs (spin-polarised): from 12 s (11 atoms, 336 k-points, light settings) to 2.2 min (22 atoms, 192 k-points, light settings) on 16 vCPUs, summing to 11 min.", "r²SCAN relaxation (11 atoms, 240 k-points, spin-polarised, 5 steps): 29 s on 16 vCPUs (AMD EPYC).", "r²SCAN single point with band energies (22 atoms, 294 k-points, bands at 218 k-points, spin-polarised): 86 s on 16 vCPUs (AMD EPYC).", "Together these used 3.5 vCPU-hours."]}}